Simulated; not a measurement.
{"formula": "Pr2Mo4O15", "space_group": "P-1", "property": "band gap", "method": {"name": "HSE06, without phonons or spin–orbit coupling", "program": "our DFT code"}, "notes": ["HSE06's band edges were sought on its k-mesh, at points where the ground state's bands lie at or near their edges, and where its own levels pointed to a narrower gap. So a place that symmetry doesn't fix is usually taken from those bands, and is only rough.", "Real 4f levels can lie within the gap, and absorb light below it.", "Coordinates of k are in the reciprocal axes of the conventional cell.", "The remaining notes are on the crystal's structure and ground state.", "Pr is calculated as trivalent, with its 4f electrons held in the core, so their moment and levels are left out. Its PAW file is pslibrary's, regenerated with an added f projector that was set by agreement with VASP.", "Pr's filled 4f level can really lie above the anions' bands, and narrow the gap greatly. Pr₂O₃'s measured optical gap is 3.9 eV (quoted by Boust et al., arXiv:2110.00400), while in our test HSE06 gave 5.3 with Pr's 4f shell frozen."], "structure": {"cell": {"a": 7.326, "b": 7.558, "c": 11.973, "alpha": 88.6, "beta": 82.35, "gamma": 85.54}, "sites": [["Pr", "2i", 0.1794, 0.0964, 0.2232], ["Pr", "2i", 0.2716, 0.6011, 0.7787], ["Mo", "2i", 0.0687, 0.7556, 0.4772], ["Mo", "2i", 0.218, 0.5803, 0.1268], ["Mo", "2i", 0.2704, 0.0832, 0.8726], ["Mo", "2i", 0.4092, 0.3302, 0.4644], ["O", "2i", 0.0679, 0.4101, 0.1811], ["O", "2i", 0.0885, 0.7446, 0.6227], ["O", "2i", 0.1299, 0.9544, 0.4077], ["O", "2i", 0.1477, 0.9153, 0.8157], ["O", "2i", 0.154, 0.7863, 0.191], ["O", "2i", 0.1696, 0.2767, 0.5438], ["O", "2i", 0.2018, 0.5762, 0.4142], ["O", "2i", 0.2007, 0.1062, 0.0173], ["O", "2i", 0.2099, 0.6102, 0.9823], ["O", "2i", 0.2362, 0.2912, 0.8063], ["O", "2i", 0.391, 0.2486, 0.3288], ["O", "2i", 0.4138, 0.5097, 0.5945], ["O", "2i", 0.4429, 0.5038, 0.1478], ["O", "2i", 0.4552, 0.8285, 0.4793], ["O", "2i", 0.4959, -0.0065, 0.1502]], "relaxed_in": "r²SCAN", "starting_structure": "a calculated one from the Materials Project"}, "values": {"band_gap_eV": 4.41, "gap_type": "indirect", "valence_top_at": "zone-boundary point k = (0, 0, 0.5)", "conduction_bottom_at": "zone-boundary point k = (0.5, 0.5, 0.5)", "least_direct_gap_eV": 4.44, "least_direct_gap_at": "near k = (0.53, 0.15, 0.42)"}, "ground_state": {"method": "r²SCAN", "program": "our DFT code", "energy_above_hull_meV_per_atom": 10, "band_gap_eV": 3.32, "magnetic_order_without_4f_moments": "none"}, "notes_on_the_results": {"on_the_method": {"known_error": "In our tests on 35 oxides of early transition metals to which it gave over 4 eV, HSE06's gap was always wider than the measured one, mostly an edge of absorption, by 1.0 eV on average."}}, "run_times": {"this_property": ["Our DFT code, HSE06 single point with band energies (42 atoms, 12 k-points, bands at 9 k-points): 7.1 min on 32 vCPUs (AMD EPYC)."]}}